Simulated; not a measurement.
{"formula": "Ga2Si2O7", "space_group": "P2_1/c", "property": "point defect", "of": {"defect": "P on Si's site"}, "method": {"name": "DD-RSH-CAM supercell at one k-point, with the atoms held where r²SCAN left them after a search in PBEsol, and corrected for its size", "program": "VASP 6.6.1, with our DFT code for the band gap and the permittivities, and pydefect 0.10.1 for the correction", "known_error": "Seventeen donors' levels were 0.19 eV from measured ones on average, but the six deeper than 0.1 eV were 0.4 off and the worst 1.7."}, "notes": ["Charges from +1 to −1 were calculated, in a supercell of 88 atoms whose images lie 9.9 Å apart. There, at one mean-value k-point, away from Γ, VASP relaxed twelve defect structures with PBEsol, and then, with r²SCAN, the best at each charge that the defect held. A relaxation stops, often at its first step in the second functional, once it is predicted to gain under 4 meV more in the first or 8 meV in the second, and that gain is counted. One that runs out of steps may have up to 50 meV left. The size correction (after Kumagai and Oba) uses a static permittivity of 6.6 to 10.4 by axis.", "Only the nearest neighbours are listed, so longer bonds may be left out.", "In our tests on nine oxides of Zn, Cd or main-group metals, DD-RSH-CAM's gap was always wider than the measured one, by 0.7 eV on average. So this gap may be too wide, and levels may lie nearer one edge or both than is given.", "The remaining notes are on the crystal's structure and ground state.", "The gap in r²SCAN is typically 20 to 30% too narrow, by our tests."], "caution": "Some of these results are doubtful; see the notes after them.", "structure": {"cell": {"a": 4.74, "b": 9.414, "c": 5.525, "beta": 102.31}, "sites": [["Ga", "4e", 0.3486, 0.1823, 0.6462], ["Si", "4e", 0.152, 0.6014, 0.3321], ["O", "2a", 0, 0, 0], ["O", "4e", 0.1029, 0.2091, 0.3102], ["O", "4e", 0.2991, 0.5085, 0.1506], ["O", "4e", 0.4044, 0.7018, 0.502]], "relaxed_in": "r²SCAN", "starting_structure": "a calculated one from the Alexandria database"}, "values": {"host_band_gap_eV": 8.03, "stable_charges": [1, -1], "transition_levels": [{"charges": "+1/-1", "above_valence_band_eV": 7.35, "below_conduction_band_eV": 0.68}]}, "ground_state": {"method": "r²SCAN", "program": "our DFT code", "energy_above_hull_meV_per_atom": 32, "magnetic_order": "none"}, "notes_on_the_results": {"notes": ["VASP then ran DD-RSH-CAM on three of the defect's structures and on the perfect cell, with the atoms held. Those are the states that were stable in r²SCAN or might become so, and the hybrid hasn't tested any other charge. The valence-band top is the perfect cell's highest level, moved by r²SCAN's step from its k-point to the true top, and the gap of 8.0 eV is DD-RSH-CAM's by our DFT code. DD-RSH-CAM's share of exact exchange falls from 100% at short range to 33% at long range, which is the inverse of the crystal's electronic permittivity, and is half way between at 0.3 Å.", "As the Fermi level rises through the gap, the defect's charge goes from +1 to −1. (+1/−1) lies 7.35 eV above the valence-band top and 0.68 eV below the conduction-band bottom. It takes more than one electron at once (negative U), and there the charge 0 lies 0.18 eV higher.", "Counting from the valence-band top, the study from r²SCAN's energies, in HSE06's gap of 5.8 eV, has (+1/0) at 5.11 eV; (0/−1) unsettled at 5.82 eV. That puts (+1/0) 0.72 eV below HSE06's conduction-band bottom. That study's energy at a charge of 0 isn't plain r²SCAN's, whose self-interaction tends to spread a carrier. The trapped electron's energy is taken from its orbital, as calculated in the same structure without that carrier.", "At a charge of +1, it has 4 O at 1.51 to 1.56 Å, where Si had 4 O at 1.60 to 1.65 Å. At a charge of −1, it has 4 O at 1.55 to 1.73 Å, where Si had 4 O at 1.60 to 1.65 Å, and lies 0.3 Å off the site, and one O atom has moved 1.3 Å off its site.", "At a charge of 0, DD-RSH-CAM leaves a force of 0.9 eV/Å, net of any in the perfect cell, on an atom of a localised state that misses being stable by 0.18 eV, so that state might gain up to some tenths of an eV by relaxing. With self-interaction taken out, the study in r²SCAN traps an electron 0.72 eV from the conduction-band bottom, at a charge of 0. Methods can differ by half an eV or more on such a carrier, even on one structure.", "The remaining notes are on the crystal's structure and ground state.", "Learned potentials relaxed some other structures of this formula and put them higher, and DFT didn't calculate them, so one may still be lower."]}, "run_times": {"this_property": ["Our DFT code, r²SCAN DFPT permittivity and Born charges with their ground state (22 atoms, 40 k-points, further k-points of its own for the field's response): 37 s on 4 vCPUs (Intel Xeon 6975P-C).", "Our DFT code, RPA@r²SCAN dielectric matrix at one q-point with its ground state (22 atoms, 3 k-points, 1,005 empty bands, 150 eV screening cutoff): 20 s on 16 vCPUs (AMD EPYC).", "Our DFT code, DD-RSH-CAM single point (22 atoms, 24 k-points): 46 s on 16 vCPUs (AMD EPYC).", "Our DFT code, DD-RSH-CAM's screened stand-in single point with band energies (22 atoms, 24 k-points, bands at 3 k-points): 75 s on 16 vCPUs (AMD EPYC).", "Our DFT code, r²SCAN single point (22 atoms, 40 k-points): 8 s on 4 vCPUs (Intel Xeon 6975P-C).", "Our DFT code, HSE06 single point with band energies (22 atoms, 24 k-points, bands at 3 k-points): 76 s on 16 vCPUs (AMD EPYC).", "Our DFT code, r²SCAN single point with band energies (22 atoms, 90 k-points, bands at 4 k-points): 5 s on 16 vCPUs (AMD EPYC).", "Our DFT code, r²SCAN DFPT Γ-point phonons, permittivity and Born charges with their ground state (22 atoms, 40 k-points, further k-points of its own for the field's response): 28 s on 16 vCPUs (AMD EPYC).", "pydefect, finite-size charge corrections, 18 runs: 2 to 3 s each on 4 vCPUs, summing to 44 s.", "Its runs, timed or not, include those on the perfect crystal, and the semilocal search for the defect's structures."]}}